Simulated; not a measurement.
{"formula": "Mg3Pd2Ga3", "space_group": "Cmcm", "property": "electric field gradients and quadrupole couplings", "method": {"name": "r²SCAN", "program": "our DFT code", "known_error": "In our tests on 74 crystals, 83 quadrupole couplings of various elements lay typically 10% from the measured ones, and within 25% four times in five, though small ones can be far off."}, "notes": ["The gradients are for atoms at rest. Vzz is the tensor's principal value of largest size. A coupling is the size of eQVzz/h, for the isotope's tabulated quadrupole moment Q (Stone, IAEA, INDC(NDS)-0833, 2021). A site's number counts its element's sites in the structure's order.", "The gradient at Pd is what is left of large parts that cancel. In our repeats of gradients over 0.3 × 10²¹ V/m² that passed our other checks, our DFT code's and VASP's sizes differed by over a quarter at 3 of 36 sites of Pd and 12 of 55 of Pt."], "caution": "Some of these results are doubtful; see the notes after them.", "values": {"sites": {"Mg1": {"Vzz_1e21_V_per_m2": -0.4, "asymmetry": 0.03, "isotope": "25Mg", "quadrupole_coupling_size_MHz": 1.91, "highest_NQR_line_MHz": 0.572}, "Mg2": {"Vzz_1e21_V_per_m2": -0.93, "asymmetry": 0.97, "isotope": "25Mg", "quadrupole_coupling_size_MHz": 4.46, "highest_NQR_line_MHz": 1.19}, "Pd": {"Vzz_1e21_V_per_m2": 3.82, "asymmetry": 0.67, "isotope": "105Pd", "quadrupole_coupling_size_MHz": 61.0, "highest_NQR_line_MHz": 17.1}, "Ga1": {"Vzz_1e21_V_per_m2": 4.77, "asymmetry": 0.12, "Vzz_axis": "along a", "isotope": "69Ga", "quadrupole_coupling_size_MHz": 19.7, "highest_NQR_line_MHz": 9.88}, "Ga2": {"Vzz_1e21_V_per_m2": -4.98, "asymmetry": 0.96, "Vzz_axis": "along a", "isotope": "69Ga", "quadrupole_coupling_size_MHz": 20.6, "highest_NQR_line_MHz": 11.8}}}, "structure": {"cell": {"a": 4.231, "b": 9.791, "c": 13.723}, "sites": [["Mg", "4c", 0, 0.1541, 0.25], ["Mg", "8f", 0, 0.425, 0.1104], ["Pd", "8f", 0, 0.2875, 0.6065], ["Ga", "4c", 0, 0.8685, 0.25], ["Ga", "8f", 0, 0.1203, 0.0384]], "relaxed_in": "r²SCAN", "starting_structure": "a calculated one from the Alexandria database"}, "ground_state": {"method": "r²SCAN", "program": "our DFT code", "energy_above_hull_meV_per_atom": 31, "magnetic_order": "none"}, "notes_on_the_results": {"notes": ["By Löwdin's projections, Ga1's p orbital along the axis of Vzz holds 1.05 electrons, and the two across it 1.00 each on average; Ga2's p orbital along the axis of Vzz holds 0.99 electrons, and the two across it 0.85 each on average. These counts move charge from anions to cations, so they compare only between sites with like neighbours, and to about 0.03 electron. In our tests an imbalance of under 0.2 electron followed the gradient poorly.", "At Mg1, Mg2 and Pd, a coarser mesh of k-points may change the gradient by up to a quarter, or by 0.04 × 10²¹ V/m² where it is small.", "Where the asymmetry is near 1, Vzz's sign and axis say little."]}, "run_times": {"this_property": ["Our DFT code, r²SCAN single point with electric field gradients, 2 runs (16 atoms): 18 s (324 k-points) and 40 s (768 k-points) on 16 vCPUs (Intel Xeon).", "Our DFT code, r²SCAN single point (16 atoms, 324 k-points): 13 s on 16 vCPUs (AMD EPYC).", "Together these used 19 vCPU-minutes."]}}